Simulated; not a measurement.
{"formula": "CsSbSe2", "space_group": "P2_1/c", "property": "electric field gradients and quadrupole couplings", "method": {"name": "r²SCAN+rVV10", "program": "dft", "known_error": "In our tests on 74 crystals, 83 quadrupole couplings of various elements lay typically 10% from the measured ones, and within 25% four times in five, though small ones can be far off."}, "notes": ["The gradients are for atoms at rest. Vzz is the tensor's principal value of largest size. A coupling is the size of eQVzz/h, for the isotope's tabulated quadrupole moment Q (Stone, IAEA, INDC(NDS)-0833, 2021). A site's number counts its element's sites in the structure's order.", "Spin–orbit coupling is left out, which can move the gradients at and beside Sb. In our tests it moved some heavy elements' by next to nothing, and Bi's in Bi₂Se₃ by over half.", "The remaining notes are on the crystal's structure and ground state.", "A measured crystal that otherwise matches it is reported with a distortion to a lower symmetry, which the calculated one lacks.", "The gap in r²SCAN+rVV10 is typically 20 to 30% too narrow, by our tests."], "caution": "Some of these results are doubtful; see the notes after them.", "values": {"sites": {"Cs": {"Vzz_1e21_V_per_m2": 4.34, "asymmetry": 0.12, "isotope": "133Cs", "quadrupole_coupling_size_MHz": 0.36, "highest_NQR_line_MHz": 0.077}, "Sb": {"Vzz_1e21_V_per_m2": -22.8, "asymmetry": 0.73, "Vzz_axis": "at 47° to its shortest bond (to Se)", "isotope": "121Sb", "quadrupole_coupling_size_MHz": 299, "highest_NQR_line_MHz": 82.7}, "Se1": {"Vzz_1e21_V_per_m2": -29.9, "asymmetry": 0.81}, "Se2": {"Vzz_1e21_V_per_m2": 28.6, "asymmetry": 0.44}}}, "structure": {"cell": {"a": 7.569, "b": 10.193, "c": 7.477, "beta": 102.74}, "sites": [["Cs", "4e", 0.1655, 0.5614, 0.2881], ["Sb", "4e", 0.4096, 0.1692, 0.369], ["Se", "4e", 0.1725, 0.2477, 0.5453], ["Se", "4e", 0.3233, 0.5699, 0.7964]], "relaxed_in": "r²SCAN+rVV10", "starting_structure": "a measured one from the Crystallography Open Database"}, "ground_state": {"method": "r²SCAN+rVV10", "program": "dft", "energy_above_hull_meV_per_atom": 0, "magnetic_order": "none"}, "notes_on_the_results": {"notes": ["By Löwdin's projections, Sb's p orbital along the axis of Vzz holds 0.99 electrons, and the two across it 0.79 each on average. These counts move charge from anions to cations, so they compare only between sites with like neighbours, and to about 0.03 electron. In our tests an imbalance of under 0.2 electron followed the gradient poorly.", "Where the asymmetry is near 1, Vzz's sign and axis say little.", "The remaining notes are on the crystal's structure and ground state.", "The crystal's relaxation began in space group P2_1/c with 32 atoms in the primitive cell, and ended within 0.03 Å of a smaller cell in that group."]}, "run_times": {"this_property": ["r²SCAN+rVV10 single point with electric field gradients (16 atoms, 72 k-points): 21 s on 16 vCPUs (Intel Xeon).", "r²SCAN+rVV10 single point (16 atoms, 72 k-points): 25 s on 16 vCPUs (Intel Xeon).", "Together these used 12 vCPU-minutes."]}}